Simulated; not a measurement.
{"material": "amorphous Zr₉₄Nb₆ oxide", "family": "amorphous high-κ oxides", "design": {"base": "Zr", "second": "Nb", "second_percent": 6, "third": null, "third_percent": 0, "fourth": null, "fourth_percent": 0, "nitrogen": 0}, "nominal_atomic_percent": {"Nb": 1.98, "O": 67.0, "Zr": 31.02}, "method": "One cell of this glass, which learned potentials quenched from the melt and DFT then relaxed. One cell's values scatter about the glass's. Springs kept the hot anions from pairing. So fast a quench leaves more disorder than a real glass has, and the composition may really crystallise or unmix. VASP then calculated the cells in r²SCAN+rVV10 at one k-point, without spin. A cell counts as relaxed if no force is over 0.15 eV/Å. A learned potential proposes how the ions follow a strain or a field, and directions in which it slides are pinned. That can leave one cell's modulus a fifth too high. The moduli are Voigt's averages, an upper bound. Neighbours are counted within 1.32 times the cation's usual distance to its three nearest anions, and their means are over the cations. The mean bond length averages each kind of bond's median. The formation energy is from the elements' crystals and molecules, whose runs had their own cutoff and k-meshes, with no correction. The electrons' responses are plain r²SCAN's. The spectrum is of independent electrons on a finer mesh, with the empty bands raised by HSE06's shift. Tauc's line is fitted where α is 30,000 to 200,000 per cm, and no gap is given where it ends well below the cells' lowest transitions. The index is at 633 nm, from ε∞ in a finite field, with that spectrum's dispersion.", "check_against_measurements": {"summary": "Against measurements on dense films and bulk glasses of oxides and oxynitrides, this method's mean error, and its root-mean-square error in a change, were: density 1% low and 5% (45 cases); Young's modulus 18% low and 21% (29 cases); index 1% high and 3% (34 cases); dielectric constant κ 3% low and 37% (76 cases); Tauc gap 13% low and 23% (31 cases, and 1 with no value). Over amorphous materials of all sorts, they were 1% high and 2% for 50 bond lengths, and 1% high and 13% for 53 coordination numbers. No formation energy or thermal conductivity was compared.", "properties": {"density": {"bar": "met", "least_change_taken_as_resolved": "12%"}, "Young's modulus": {"bar": "missed, with an error in a change of 21% (23% among films), against a bar of 11% and 64% for predicting no change", "least_change_taken_as_resolved": "26%"}, "refractive index": {"bar": "missed, with an error in a change of 4.1% among films, against a bar of 3.5% and 19% for predicting no change", "least_change_taken_as_resolved": "7%"}, "dielectric constant κ": {"bar": "missed, with an error in a change of 37% (45% among films), against a bar of 15% and 90% for predicting no change", "least_change_taken_as_resolved": "57%"}, "Tauc gap": {"bar": "missed, with an error in a change of 23%, against a bar of 9% and 39% for predicting no change", "least_change_taken_as_resolved": "26%"}, "mean bond length": {"bar": "missed, with an error in a change of 2.7% among films, against a bar of 2% and 22% for predicting no change", "least_change_taken_as_resolved": "4%"}, "mean coordination number": {"bar": "missed, with an error in a change of 13% (15% among films), against a bar of 10% and 69% for predicting no change", "least_change_taken_as_resolved": "17%"}}}, "known_limit": "In the comparison with measurements, five of nine films with much La or Zr had a calculated κ of 1.6 to 1.8 times the measured one, though two of LaLuO₃ had a third too little. So a rise in κ that comes from adding either may not be real.", "atoms_in_the_cell": {"Nb": 2, "O": 67, "Zr": 31}, "density_g_per_cm3": 5.573, "youngs_modulus_gpa": 149.926, "mean_coordination": 6.606, "mean_bond_length_angstrom": 2.136, "formation_energy_ev_per_atom": -3.629, "bulk_modulus_gpa": 123.541, "shear_modulus_gpa": 57.764, "failures": [], "structure_from_the_learned_potential": {"cubic_cell_side_angstrom": 10.679, "positions_angstrom": {"Nb": [[7.762, 5.317, 8.275], [8.593, 2.323, 1.119]], "O": [[6.425, 6.51, 4.282], [2.607, 7.92, 0.824], [5.937, 0.017, 8.183], [3.714, 10.365, 6.327], [4.023, 2.091, 7.192], [6.065, 8.494, 2.148], [3.307, 8.994, 8.602], [8.284, 7.309, 1.153], [10.083, 1.688, 7.852], [1.619, 2.048, 0.877], [8.201, 0.226, 1.339], [8.369, 7.318, 8.145], [0.348, 10.191, 0.444], [9.115, 6.312, 4.034], [1.691, 1.828, 3.688], [0.879, 5.657, 6.958], [0.458, 9.185, 8.292], [1.372, 7.123, 4.544], [4.46, 9.327, 4.034], [8.286, 8.989, 4.153], [10.15, 9.719, 2.824], [6.623, 2.165, 6.566], [5.499, 0.96, 1.746], [4.676, 1.27, 10.037], [4.182, 6.017, 9.961], [1.42, 10.356, 5.274], [6.031, 4.101, 8.705], [1.594, 4.838, 3.473], [10.16, 1.608, 2.476], [7.067, 3.388, 0.906], [4.441, 1.683, 4.689], [2.295, 0.253, 9.851], [5.839, 7.581, 8.752], [5.681, 5.896, 1.435], [4.114, 4.599, 5.09], [10.362, 7.802, 10.219], [9.156, 5.539, 6.743], [1.209, 5.475, 0.67], [4.602, 3.461, 2.173], [6.238, 9.051, 6.16], [3.72, 6.858, 3.135], [7.329, 5.712, 10.125], [9.874, 2.35, 10.474], [3.514, 5.032, 7.602], [7.908, 2.17, 3.049], [9.637, 3.678, 5.038], [4.983, 9.185, 0.12], [6.652, 0.307, 4.263], [6.647, 5.305, 6.656], [3.111, 0.121, 1.772], [6.493, 3.983, 4.122], [8.543, 3.586, 8.03], [9.637, 4.124, 1.829], [1.863, 6.929, 8.938], [7.546, 1.527, 9.945], [9.856, 5.455, 9.231], [1.711, 0.941, 7.522], [10.22, 8.38, 6.15], [3.621, 3.609, 10.382], [7.589, 9.186, 10.158], [9.653, 0.783, 5.264], [10.59, 7.298, 2.087], [8.565, 10.366, 7.55], [1.217, 3.511, 8.775], [3.358, 7.254, 6.197], [2.019, 8.997, 3.045], [1.485, 3.369, 5.85]], "Zr": [[5.91, 2.16, 3.316], [10.608, 10.503, 6.791], [3.945, 7.124, 8.202], [1.795, 6.678, 2.351], [0.216, 3.337, 3.47], [9.736, 5.883, 0.569], [6.39, 8.485, 4.149], [5.034, 3.831, 6.884], [3.683, 0.332, 8.419], [5.516, 4.432, 0.007], [8.694, 0.365, 3.654], [8.011, 5.083, 5.023], [2.306, 5.459, 5.528], [10.452, 7.188, 7.953], [10.487, 3.887, 7.105], [7.172, 8.932, 7.948], [6.291, 0.128, 0.07], [5.07, 5.31, 3.322], [0.832, 1.696, 9.556], [1.136, 0.285, 2.308], [5.589, 0.435, 5.991], [9.335, 9.074, 0.877], [2.519, 1.534, 5.61], [3.985, 8.988, 1.978], [3.633, 1.95, 0.968], [2.758, 8.821, 4.992], [2.297, 5.011, 9.687], [1.641, 8.888, 9.949], [7.956, 1.602, 8.033], [10.105, 7.97, 4.148], [6.397, 7.513, 0.261]]}}, "structure_relaxed_by_dft": {"cubic_cell_side_angstrom": 10.678, "positions_angstrom": {"Nb": [[7.754, 5.303, 8.286], [8.577, 2.293, 1.104]], "O": [[6.435, 6.521, 4.277], [2.606, 7.922, 0.822], [5.957, 0.044, 8.174], [3.701, 10.354, 6.321], [4.041, 2.074, 7.177], [6.072, 8.508, 2.139], [3.321, 9.003, 8.604], [8.288, 7.305, 1.156], [10.071, 1.666, 7.886], [1.611, 2.043, 0.884], [8.186, 0.221, 1.352], [8.36, 7.313, 8.126], [0.338, 10.207, 0.433], [9.135, 6.324, 4.057], [1.686, 1.831, 3.674], [0.876, 5.646, 6.975], [0.46, 9.191, 8.302], [1.378, 7.115, 4.541], [4.46, 9.329, 4.031], [8.297, 8.993, 4.167], [10.148, 9.717, 2.81], [6.619, 2.168, 6.537], [5.492, 0.964, 1.752], [4.676, 1.27, 10.04], [4.194, 6.012, 9.954], [1.409, 10.357, 5.256], [6.04, 4.072, 8.703], [1.601, 4.838, 3.474], [10.148, 1.605, 2.461], [7.085, 3.404, 0.893], [4.423, 1.678, 4.672], [2.301, 0.258, 9.856], [5.84, 7.58, 8.749], [5.679, 5.902, 1.44], [4.112, 4.601, 5.09], [10.376, 7.792, 10.217], [9.154, 5.526, 6.751], [1.217, 5.476, 0.656], [4.617, 3.469, 2.167], [6.226, 9.047, 6.158], [3.727, 6.871, 3.133], [7.299, 5.715, 10.122], [9.872, 2.401, 10.487], [3.511, 5.024, 7.604], [7.909, 2.18, 3.048], [9.644, 3.68, 5.041], [4.975, 9.183, 0.113], [6.651, 0.306, 4.259], [6.644, 5.3, 6.652], [3.106, 0.114, 1.759], [6.492, 3.988, 4.126], [8.535, 3.568, 8.028], [9.652, 4.147, 1.853], [1.878, 6.935, 8.936], [7.557, 1.513, 9.955], [9.817, 5.449, 9.232], [1.711, 0.941, 7.515], [10.236, 8.37, 6.161], [3.614, 3.608, 10.388], [7.592, 9.182, 10.152], [9.648, 0.789, 5.27], [10.588, 7.291, 2.091], [8.564, 10.358, 7.542], [1.203, 3.499, 8.786], [3.352, 7.252, 6.198], [2.008, 8.984, 3.045], [1.496, 3.366, 5.86]], "Zr": [[5.916, 2.166, 3.326], [10.611, 10.495, 6.793], [3.94, 7.13, 8.196], [1.798, 6.677, 2.349], [0.207, 3.35, 3.45], [9.751, 5.869, 0.589], [6.399, 8.501, 4.145], [5.041, 3.829, 6.878], [3.677, 0.339, 8.41], [5.513, 4.433, 0.012], [8.696, 0.369, 3.655], [8.02, 5.085, 5.023], [2.299, 5.449, 5.537], [10.443, 7.184, 7.963], [10.485, 3.875, 7.11], [7.166, 8.928, 7.943], [6.28, 0.124, 0.081], [5.077, 5.32, 3.328], [0.815, 1.684, 9.566], [1.131, 0.287, 2.309], [5.569, 0.432, 5.984], [9.331, 9.062, 0.856], [2.511, 1.542, 5.595], [3.98, 8.988, 1.978], [3.63, 1.953, 0.976], [2.758, 8.82, 4.993], [2.307, 5.0, 9.667], [1.646, 8.892, 9.943], [7.933, 1.59, 8.025], [10.126, 7.984, 4.147], [6.392, 7.508, 0.268]]}}, "run_times": ["melt and quench on the learned potential PET-MAD-S 1.6 (with VASP's single points, to correct its pressure), 6 runs (100 atoms): 5,667 to 8,609 s each on 4 vCPUs (AMD EPYC).", "r²SCAN+rVV10 relaxation in VASP, 6 runs (100 atoms): 278 to 1,857 s each on 16 vCPUs (AMD EPYC, Intel Xeon).", "r²SCAN response to a field in VASP, 4 runs (100 atoms): 2,115 to 2,640 s each on 16 vCPUs (AMD EPYC, Intel Xeon).", "r²SCAN+rVV10 force constants in VASP, 4 runs (100 atoms): 465 to 1,065 s each on 16 vCPUs (AMD EPYC, Intel Xeon).", "r²SCAN+rVV10 elastic constants in VASP, 6 runs (100 atoms): 738 to 1,284 s each on 16 vCPUs (AMD EPYC, Intel Xeon).", "HSE06 levels in VASP, 4 runs (100 atoms): 183 to 360 s each on 16 vCPUs (AMD EPYC, Intel Xeon).", "r²SCAN optical spectrum in VASP, 4 runs (100 atoms): 673 to 1,058 s each on 16 vCPUs (AMD EPYC, Intel Xeon)."]}